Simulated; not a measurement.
{"formula": "Tb4N2Se3", "space_group": "C2/m", "property": "band gap", "method": {"name": "HSE06, without phonons or spin–orbit coupling", "program": "our DFT code", "known_error": "In our tests on six semiconductors with 4f electrons in the core, HSE06's gap was narrower than the measured one, mostly an edge of absorption, by 0.35 eV on average and by up to 0.6."}, "notes": ["HSE06's band edges were sought on its k-mesh, at points where the ground state's bands lie at or near their edges, and where its own levels pointed to a narrower gap. So a place that symmetry doesn't fix is usually taken from those bands, and is only rough.", "Real 4f levels can lie within the gap, and absorb light below it.", "Coordinates of k are in the reciprocal axes of the conventional cell.", "The remaining notes are on the crystal's structure and ground state.", "Tb is calculated as trivalent, with its 4f electrons held in the core, so their moment and levels are left out. Its PAW file is pslibrary's, regenerated with an added f projector that was set by agreement with VASP."], "caution": "The crystal's structure or ground state is in some doubt; see the notes after the results.", "structure": {"cell": {"a": 13.35, "b": 3.936, "c": 10.29, "beta": 129.61}, "sites": [["Tb", "4i", 0.2433, 0, 0.3596], ["Tb", "4i", 0.4422, 0, 0.1516], ["N", "4i", 0.352, 0, 0.6378], ["Se", "2a", 0, 0, 0], ["Se", "4i", 0.166, 0, 0.7721]], "relaxed_in": "r²SCAN", "starting_structure": "a measured one from the Crystallography Open Database"}, "values": {"band_gap_eV": 2.17, "gap_type": "indirect", "valence_top_at": "zone-boundary point k = (1, 0, −0.5)", "conduction_bottom_at": "near k = (0.7, 0, 0.15)", "least_direct_gap_eV": 2.23, "least_direct_gap_at": "zone-boundary point k = (1, 0, −0.5)"}, "ground_state": {"method": "r²SCAN", "program": "our DFT code", "energy_above_hull_meV_per_atom": 0, "band_gap_eV": 1.66, "magnetic_order_without_4f_moments": "none"}, "notes_on_the_results": {"notes": ["The remaining notes are on the crystal's structure and ground state.", "Learned potentials relaxed some other structures of this formula and put them higher, and DFT didn't calculate them, so one may still be lower."]}, "run_times": {"this_property": ["Our DFT code, HSE06 single point with band energies (9 atoms, 60 k-points, bands at 4 k-points): 1.9 min on 16 vCPUs (AMD EPYC)."]}}